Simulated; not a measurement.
{"formula": "Sr2TiRuO6", "space_group": "P4/mmm", "property": "magnetic ordering temperature, exchange couplings and magnons", "method": {"name": "r²SCAN linear response, with a classical Monte Carlo", "program": "The DFT code and UppASD 6.0.2"}, "notes": ["These values belong to the calculated collinear order, which may well not be the real one, and another order would have others.", "The spins are turned slightly, with all the electrons free to relax, and the energy is mapped on E = −Σ J e·e over pairs of unit vectors, so a positive J favours parallel spins.", "The model leaves out anisotropy, which can hold a collinear order against a small gain.", "The Curie–Weiss temperature is much rougher than an ordering temperature, and can have the wrong sign where couplings compete.", "A coupling's neighbours are the number of such pairs that an atom of its first site has, on average.", "An element's sites are numbered as they come in the structure.", "The remaining notes are on the crystal's structure and ground state.", "Without a U, r²SCAN can turn an insulating oxide or halide with moments into a metal.", "r²SCAN can give a metal moments that are too large, or that the real one lacks, and can choose the wrong order."], "caution": "Some of these results are doubtful; see the notes after them.", "values": {"curie_temperature_K": null, "mean_field_temperature_K": null, "curie_weiss_temperature_K": 419, "model_keeps_the_order": false, "magnon_bandwidth_meV": null, "mean_spins_with_what_they_induce_μB": {"Ru": 2.0}, "chief_couplings": [{"pair": "Ru–Ru", "distance_Å": 3.92, "neighbours": 4, "J_meV": 49.4}, {"pair": "Ru–Ru", "distance_Å": 5.54, "neighbours": 4, "J_meV": -7.6}, {"pair": "Ru–Ru", "distance_Å": 7.83, "neighbours": 4, "J_meV": -21.5}, {"pair": "Ru–Ru", "distance_Å": 8.75, "neighbours": 8, "J_meV": 3.5}, {"pair": "Ru–Ru", "distance_Å": 8.78, "neighbours": 8, "J_meV": 0.31}]}, "measured": ["Measured on SrRu0.5Ti0.5O3 (alloy): Curie-Weiss temperature 138.6 K (polycrystal, Curie-Weiss fit)."], "structure": {"cell": {"a": 3.915, "c": 7.854}, "sites": [["Sr", "2g", 0, 0, 0.2465], ["Ti", "1c", 0.5, 0.5, 0], ["Ru", "1d", 0.5, 0.5, 0.5], ["O", "2e", 0, 0.5, 0.5], ["O", "2f", 0, 0.5, 0], ["O", "2h", 0.5, 0.5, 0.2465]], "relaxed_in": "r²SCAN", "starting_structure": "a calculated one from the Materials Project"}, "ground_state": {"method": "r²SCAN", "program": "dft", "energy_above_hull_meV_per_atom": 15, "magnetic_order": "ferromagnetic", "kind_of_order_is_decided_in_this_method": false}, "notes_on_the_results": {"notes": ["An oxide or a halide without a gap is often a false metal, whose couplings can be far from the real crystal's.", "In this calculation it is a metal. The moment on O1 (0.24 μB) counts as induced, and not as a spin. Induced moments are by Hirshfeld's partitioning.", "All of one atom's couplings add up to: Ru +108 meV. The model fades them out between 12 and 24 Å, and each sum is of the faded ones, though the chief couplings are given whole.", "Cooled in UppASD, the model ends in a spiral or canted state, 8.2 meV per spin below this order. That gain is 13.1% of the cooled state's energy. In that state the Ru–Ru pairs at 3.92 Å that are parallel in this order have a mean cosine of +0.55, and the Ru–Ru pairs at 7.83 Å that are parallel in this order have a mean cosine of −0.40.", "In a classical Monte Carlo (UppASD) the cooled state orders at 104 K, against 482 K in mean field. Since that state isn't the collinear order that was calculated, neither of its temperatures is given as a value. Couplings from small turns may not hold so far from the calculated order, so they suggest only that turning some spins would lower it. In one direction its order has next to no stiffness, since its layers or chains are hardly coupled or since couplings cancel, and a lone layer or chain of such spins never quite orders. So the Monte Carlo's figure is only an estimate: the temperature at which the order spreads across the finite sample that was simulated, or across one of its layers. Whether and where the real crystal orders would depend on its anisotropy and on quantum fluctuations, which are left out.", "The response is on a k-mesh of 1,183 points, with a smearing of 0.1 eV.", "A metal's distant couplings converge slowly. In our test on 142 metals of up to 16 atoms, by the force theorem, a k-mesh 1.5 times as fine, with the couplings faded out by 36 Å, changed the mean-field temperature by a median 1%. It changed those stiffnesses and magnon speeds that we would give as values by a median 3%, and one in ten by over 14%, and it reversed the order's stability against small turns in 9 of the metals.", "The remaining notes are on the crystal's structure and ground state.", "The crystal lies 15 meV per atom above another structure of this formula, one from OQMD in space group Fm-3m.", "The magnetic order is undecided, since the lowest states are too close to rank with confidence.", "The Ru ions lie on a symmetry axis and, by a rough count from the net moment, may have their d level partly filled, and no run started from a Jahn–Teller distortion that alternates from ion to ion. So r²SCAN could have missed a gap that needs such a distortion, or an order of the orbitals or charges.", "The ground state leaves out spin–orbit coupling, which is strong on Ru, and can change or remove the moments, and with them the order and any gap."]}, "run_times": {"this_property": ["r²SCAN single point (10 atoms, 128 k-points, spin-polarised, light settings): 11 s on 4 vCPUs (Intel Xeon).", "r²SCAN single point with exchange couplings (10 atoms, 1,183 k-points, spin-polarised): 2.1 min on 8 vCPUs (AMD EPYC).", "UppASD, classical Heisenberg Monte Carlo temperature scan with the model's ground state (1 spin and 235 couplings per cell, supercells of some thousands of spins): 7.8 min on 2 vCPUs (AMD EPYC).", "Together these used 33 vCPU-minutes."]}}